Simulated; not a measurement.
{"formula": "BaPt2Sb2", "space_group": "P2_1/m", "property": "Bader charges", "method": {"name": "r²SCAN, with Bader's analysis of the density", "program": "our DFT code", "known_error": "In our tests on over 100 crystals, our DFT code's and VASP's mean charges of an element differed by 0.01 e in the median, and by about 0.3 e at most, in perchlorates, where our DFT code's match a calculation with all the electrons."}, "notes": ["Sites are numbered by element in the order of the structure's list, and are given only where an element's atoms differ by 0.05 e or more.", "A Bader charge is not an oxidation state: in a salt it's usually smaller, and in an alloy it also counts how the atoms share the space.", "Our own script averages the atoms' charges, and gives any maximum of the density on a bond between two like atoms of a non-metal or metalloid to those atoms.", "Electrons between the atoms, as in an electride, count as an atom's unless the density has a maximum there.", "The values leave out spin–orbit coupling."], "values": {"mean_charges_e": {"Ba": 1.31, "Pt": -0.97, "Sb": 0.31}, "charges_of_unlike_sites_e": {"Pt1": -1.09, "Pt2": -0.86}, "mean_basin_volumes_Å3": {"Ba": 25.2, "Pt": 25.1, "Sb": 23.2}}, "structure": {"cell": {"a": 4.845, "b": 4.772, "c": 10.535, "beta": 91.45}, "sites": [["Ba", "2e", 0.2439, 0.25, 0.246], ["Pt", "2e", 0.2542, 0.25, 0.6191], ["Pt", "2e", 0.8054, 0.25, 0.0026], ["Sb", "2e", 0.2877, 0.25, 0.8801], ["Sb", "2e", 0.7495, 0.25, 0.5006]], "relaxed_in": "r²SCAN", "starting_structure": "a calculated one from the Open Quantum Materials Database"}, "ground_state": {"method": "r²SCAN", "program": "our DFT code", "energy_above_hull_meV_per_atom": 0, "magnetic_order": "none"}, "run_times": {"this_property": ["Our DFT code, r²SCAN single point with Bader charges (10 atoms, 360 k-points): 29 s on 16 vCPUs (Intel Xeon)."]}}